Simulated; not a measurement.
{"formula": "C24H32N2O4", "space_group": "P-1", "property": "band gap", "method": {"name": "HSE06, without phonons or spin–orbit coupling, but for the values that name the coupling", "program": "dft", "known_error": ""}, "notes": ["HSE06's band edges were sought on its k-mesh, at points where the ground state's bands lie at or near their edges, and where its own levels pointed to a narrower gap. So a place that symmetry doesn't fix is usually taken from those bands, and is only rough.", "Coordinates of k are in the reciprocal axes of the conventional cell."], "structure": {"cell": {"a": 6.834, "b": 6.809, "c": 11.544, "alpha": 90.24, "beta": 99.54, "gamma": 103.19}, "sites": [["C", "2i", 0.032, 0.2842, 0.4298], ["C", "2i", 0.0943, 0.7884, 0.9289], ["C", "2i", 0.1052, 0.9813, 0.9987], ["C", "2i", 0.1964, 0.0135, 0.6628], ["C", "2i", 0.218, 0.1958, 0.7274], ["C", "2i", 0.2584, 0.3737, 0.4482], ["C", "2i", 0.3027, 0.7502, 0.9224], ["C", "2i", 0.3689, 0.9551, 0.6405], ["C", "2i", 0.4147, 0.3162, 0.7688], ["C", "2i", 0.4367, 0.5042, 0.8339], ["C", "2i", 0.4133, 0.7476, 0.2542], ["C", "2i", 0.4355, 0.9256, 0.3177], ["H", "2i", 0.0059, 0.6597, 0.9693], ["H", "2i", 0.0121, 0.7942, 0.8393], ["H", "2i", 0.0254, 0.7331, 0.4867], ["H", "2i", 0.0524, 0.6224, 0.6265], ["H", "2i", 0.1036, 0.3837, 0.7962], ["H", "2i", 0.1832, 0.9734, 0.089], ["H", "2i", 0.197, 0.1101, 0.9601], ["H", "2i", 0.2929, 0.5261, 0.4877], ["H", "2i", 0.2626, 0.6547, 0.2214], ["H", "2i", 0.3131, 0.3839, 0.3643], ["H", "2i", 0.3413, 0.2824, 0.5058], ["H", "2i", 0.3019, 0.9728, 0.3354], ["H", "2i", 0.3532, 0.8168, 0.5896], ["H", "2i", 0.3871, 0.7445, 1.0114], ["H", "2i", 0.3933, 0.8745, 0.8799], ["H", "2i", 0.4078, 0.4034, 0.1379], ["O", "2i", 0.001, 0.9102, 0.6275], ["O", "2i", 0.0503, 0.2501, 0.747], ["N", "2i", 0.28, 0.5604, 0.8575]], "relaxed_in": "r²SCAN+rVV10", "starting_structure": "a measured one from the Crystallography Open Database"}, "values": {"band_gap_eV": 3.48, "gap_type": "indirect", "valence_top_at": "zone-boundary point k = (0.5, −0.5, 0)", "conduction_bottom_at": "zone-boundary point k = (0.5, 0, −0.5)", "least_direct_gap_eV": 3.52, "least_direct_gap_at": "near k = (0.46, −0.32, 0.13)", "band_gap_with_spin_orbit_eV": 3.48}, "ground_state": {"method": "r²SCAN+rVV10", "program": "dft", "energy_above_hull_meV_per_atom": 160, "band_gap_eV": 2.66, "magnetic_order": "none"}, "notes_on_the_results": {"notes": ["Spin–orbit coupling doesn't change the gap in r²SCAN on this structure, and so is taken not to change HSE06's.", "The remaining notes are on the crystal's structure and ground state.", "Its volume ends 6% smaller than in the measured structure from which it began. The calculation leaves out thermal and zero-point expansion."]}, "run_times": {"this_property": ["HSE06 single point with band energies (62 atoms, 24 k-points, bands at 5 k-points): 48 s on 32 vCPUs (Intel Xeon).", "r²SCAN single point, 2 runs (62 atoms): 4 s (24 k-points) and 9 s (90 k-points) on 16 vCPUs (AMD EPYC).", "r²SCAN single point with band energies, 3 runs (62 atoms, 24 k-points): from 10 s (bands at 45 k-points) to 18 s (bands at 15 k-points) on 16 vCPUs, summing to 42 s.", "r²SCAN+SOC single point with band energies (62 atoms, 24 k-points, with a search for the band edges over many further k-points): 34 s on 16 vCPUs (Intel Xeon).", "Together these used 49 vCPU-minutes.", "Of these, the runs added for a study of the band edges with spin–orbit coupling (methods run: r²SCAN, r²SCAN+SOC) used 24 vCPU-minutes.", "A calculation may also rest on runs that weren't added for it."]}}